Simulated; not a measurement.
{"formula": "Y2ScRu2", "space_group": "Immm", "property": "Mössbauer parameters", "of": {"nucleus": "99Ru"}, "method": {"name": "r²SCAN", "program": "dft", "known_error": "In our tests its isomer shifts missed 11 measured ones by 0.06 mm/s on average, of a range of 1.9."}, "notes": ["The parameters are for atoms at rest. Velocities are for the γ ray of 89.4 keV. The coupling is eQVzz, for the excited level's tabulated quadrupole moment Q of +231 mb (Stone, IAEA, INDC(NDS)-0833, 2021).", "The isomer shift is against Ru metal, from the density at the nucleus by a straight line that is fitted to the measured shifts of 11 sites. Four of those are complex ions, which we calculated in salts of our own choice. We haven't compared this nucleus's calculated couplings with measured ones."], "structure": {"cell": {"a": 4.12, "b": 5.966, "c": 8.741}, "sites": [["Y", "4i", 0, 0, 0.2999], ["Sc", "2b", 0, 0.5, 0.5], ["Ru", "4g", 0, 0.2765, 0]], "relaxed_in": "r²SCAN", "starting_structure": "a calculated one from the Alexandria database"}, "values": {"sites": {"Ru": {"isomer_shift_mm_per_s": 0.13, "quadrupole_coupling_mm_per_s": -0.59, "Vzz_1e21_V_per_m2": -7.56, "asymmetry": 0.64, "Vzz_axis": "along b (towards a neighbouring Ru)"}}}, "ground_state": {"method": "r²SCAN", "program": "dft", "energy_above_hull_meV_per_atom": 45, "magnetic_order": "none"}, "notes_on_the_results": {"notes": ["By Löwdin's projections, Ru's d orbitals hold 7.64 electrons, and dxy + dx²−y² − (dxz + dyz)/2 − dz² is +0.10, with z along the axis of Vzz. These counts move charge from anions to cations, so they compare only between sites with like neighbours, and to about 0.03 electron. A positive imbalance makes Vzz more positive, but uneven p orbitals, which aren't counted, often outweigh it."]}, "run_times": {"this_property": ["r²SCAN single point with electric field gradients (5 atoms, 4,000 k-points): 14 s on 16 vCPUs (AMD EPYC).", "r²SCAN single point with electric field gradients (5 atoms, 1,728 k-points): 26 s on 4 vCPUs (AMD EPYC).", "r²SCAN single point (5 atoms, 864 k-points): 19 s on 4 vCPUs (AMD EPYC).", "Together these used 6.7 vCPU-minutes."]}}